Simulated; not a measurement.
{"formula": "C40H34N4", "space_group": "P-1", "property": "refractive index and optical absorption", "method": {"name": "r²SCAN+rVV10 by independent particles, moved to HSE06's gap, without excitons, local fields, phonons or spin–orbit coupling", "program": "dft", "known_error": "In our tests on three crystals of molecules or rare-gas atoms the refractive index was 6 to 9% too high, partly because their relaxed cells are denser than the measured ones."}, "notes": ["Local fields, which are strong in a molecule or a molecular ion, would lower the index most along its bonds, and can halve the birefringence.", "The onsets rest on HSE06's gap, which is too narrow in such crystals, and leave out excitons, which lower a real edge and so take back much of that error, or reverse it. In our two tests, that gap lay 0.3 and 0.4 eV above the measured edge of absorption."], "caution": "The crystal's structure or ground state is in some doubt; see the notes after the results.", "structure": {"cell": {"a": 8.336, "b": 8.399, "c": 10.329, "alpha": 74.49, "beta": 89.42, "gamma": 88.03}, "sites": [["C", "2i", -0.0021, 0.4373, 0.2643], ["C", "2i", 0.0101, 0.6327, 0.597], ["C", "2i", 0.1025, 0.7665, 0.1181], ["C", "2i", 0.1464, 0.5179, 0.8059], ["C", "2i", 0.1568, 0.6647, 0.532], ["C", "2i", 0.1532, 0.4576, 0.191], ["C", "2i", 0.177, 0.8951, 0.0317], ["C", "2i", 0.1912, 0.6181, 0.1191], ["C", "2i", 0.1954, 0.0232, 0.6587], ["C", "2i", 0.2079, 0.1513, 0.2747], ["C", "2i", 0.2483, 0.3145, 0.1945], ["C", "2i", 0.2652, 0.136, 0.7059], ["C", "2i", 0.2929, 0.5508, 0.7406], ["C", "2i", 0.301, 0.6288, 0.6034], ["C", "2i", 0.3143, 0.8305, 0.9772], ["C", "2i", 0.3299, 0.0479, 0.2587], ["C", "2i", 0.3777, 0.1015, 0.8239], ["C", "2i", 0.4208, 0.9206, 0.8824], ["C", "2i", 0.4413, 0.1468, 0.1649], ["C", "2i", 0.4587, 0.6806, 0.5373], ["H", "2i", -0.0024, 0.7736, 0.1786], ["H", "2i", 0.1005, 0.3382, 0.46], ["H", "2i", 0.1004, 0.1199, 0.3332], ["H", "2i", 0.116, 0.0598, 0.5726], ["H", "2i", 0.1437, 0.4603, 0.9132], ["H", "2i", 0.1414, 0.0238, 0.0105], ["H", "2i", 0.1587, 0.7198, 0.424], ["H", "2i", 0.215, 0.8916, 0.7031], ["H", "2i", 0.242, 0.2669, 0.6584], ["H", "2i", 0.3249, 0.1551, 0.9009], ["H", "2i", 0.3403, 0.9169, 0.3044], ["H", "2i", 0.4035, 0.5205, 0.7977], ["H", "2i", 0.4027, 0.583, 0.013], ["H", "2i", 0.4645, 0.6658, 0.4355], ["H", "2i", 0.4407, 0.3898, 0.4054], ["H", "2i", 0.4772, 0.8112, 0.5302], ["H", "2i", 0.486, 0.1719, 0.7936], ["N", "2i", 0.3203, 0.663, 0.0354], ["N", "2i", 0.3893, 0.3091, 0.1271]], "relaxed_in": "r²SCAN+rVV10", "starting_structure": "a measured one from the Crystallography Open Database"}, "values": {"refractive_index_at_long_wavelengths": 2.18, "electronic_permittivity": 4.85, "refractive_index_at_589_nm": 3.07, "refractive_index_at_589_nm_by_polarisation": {"at 38° from c": 1.67, "at 42° from b": 2.43, "at 35° from a": 5.07}, "birefringence_at_long_wavelengths": 0.764, "birefringence_at_589_nm": 3.397, "abbe_number": null, "onset_of_direct_absorption_at_1_per_μm_eV": 1.84, "onset_above_band_gap_eV": 0.0, "onset_of_direct_absorption_at_10_per_μm_eV": 1.9, "direct_absorption_at_589_nm_per_μm": 8.4, "efficiency_of_an_ideal_solar_cell_0.5_μm_thick_by_direct_absorption_percent": 26.0}, "ground_state": {"method": "r²SCAN+rVV10", "program": "dft", "energy_above_hull_meV_per_atom": 186, "magnetic_order": "none"}, "notes_on_the_results": {"notes": ["Every transition is moved up by 0.36 eV, which makes the least direct gap 1.84 eV, as in HSE06. That is also its band gap.", "The transition across r²SCAN+rVV10's least direct gap, at Γ, is allowed: its Kane energy 2|p|²/m is 1.03 eV, as a mean over polarisations.", "Some polarisation reaches 1 per μm at 1.84 eV, and at 2.48 eV all of them do, a spread of 0.65 eV. The first polarisation lies at 21° from b and the last at 33° from c, 83° apart.", "Up to 9 eV, the mean ε₂, smoothed by 0.1 eV, has 6 peaks, of which the lowest in energy and the most prominent are 8.5 at 2.2 eV, 8.1 at 2.5 eV, 4.2 at 5.6 eV and 2.5 at 6.3 eV.", "Light of 589 nm lies above the direct gap, so the index there is the real part of a complex one, which we haven't tested and which can change fast with the wavelength. The mean index doesn't rise from 656 nm to 486, where it is 3.11 and 2.20, so it has no Abbe number.", "The mean indices, the absorption, its onsets and the efficiency are from n and k averaged over the three principal polarisations, whose permittivities are the eigenvalues of the complex tensor. The electronic permittivity is the mean of those eigenvalues in the static limit, and so needn't be the mean index squared. At 589 nm the three polarisations have indices of 1.74, 2.42 and 5.07, and coefficients 4πk/λ of 0.76, 21 and 3.1 per μm. The principal polarisations aren't all linear here, so their indices differ from those of linear ones, which give the birefringence. The onsets that are given for single polarisations are for linear ones, which needn't be these. Where the polarisations differ much, a real film or powder can be far from their mean, depending on its grains' size and orientation.", "Sunlight (AM1.5G) offers 18.7 mA/cm² above the band gap of 1.84 eV, of which a film 500 nm thick on a mirror, with no reflection at its front, absorbs 18.4. With only the radiative loss of a perfect absorber with that gap, a film's efficiency would be 26.0%.", "At photon energies where a polarisation has a negative ε₁ and an ε₂ under 0.05, it reflects light and hardly absorbs it, so its k counts as zero in the absorption, the onsets and the efficiency.", "The remaining notes are on the crystal's structure and ground state.", "In our tests on crystals of molecules, so narrow a gap in r²SCAN+rVV10 was typically 25 to 40% narrower than HSE06's, which may itself be too narrow."]}, "run_times": {"this_property": ["HSE06 single point with band energies (78 atoms, 18 k-points, bands at 6 k-points): 42 s on 32 vCPUs (Intel Xeon).", "r²SCAN+rVV10 single point with independent-particle optics (78 atoms, 24 k-points, 284 bands, k·p interpolation between the k-points): 59 s on 16 vCPUs (AMD EPYC).", "r²SCAN+rVV10 single point with independent-particle optics (78 atoms, 24 k-points, 1 k-point for the optics, 92 empty bands): 40 s on 16 vCPUs (AMD EPYC).", "Together these used 49 vCPU-minutes."]}}